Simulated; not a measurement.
{"material": "amorphous P₂O₅", "nominal_atomic_percent": {"O": 71.43, "P": 28.57}, "how_its_cells_were_made": "The learned potential PET-MAD-S 1.6 cooled 6 melts of about 98 atoms (starting temperature 2600 to 3500 K) at 58 to 77 K/ps, with its pressure corrected to DFT's, to 45% of their starting temperature, and then to 300 K in a few ps. VASP, in r²SCAN+rVV10 without spin, then relaxed each glass's atoms and volume at 0 K. Springs kept the hot anions from pairing. So fast a quench leaves more disorder than a real glass has, and the composition may really crystallise or unmix.", "cell": "Number 6 of 6. One cell's values scatter about the glass's.", "atoms_in_the_cell": {"O": 70, "P": 28}, "structure": {"method": "A learned potential's quench, last relaxed in r²SCAN+rVV10 by our DFT code.", "cubic_cell_side_angstrom": 10.958, "positions_angstrom": {"O": [[1.43, 9.12, 5.11], [5.54, 1.7, 1.03], [8.75, 9.56, 10.3], [5.95, 4.14, 1.76], [5.06, 4.5, 8.23], [5.99, 7.97, 5.8], [3.03, 5.68, 1.54], [8.52, 3.67, 4.94], [7.95, 3.08, 0.16], [10.93, 8.34, 6.96], [6.34, 2.29, 8.74], [3.95, 6.9, 4.9], [5.22, 8.45, 3.45], [9.08, 9.86, 1.78], [4.11, 4.53, 4.24], [3.74, 3.36, 0.74], [8.24, 1.47, 2.69], [10.77, 4.54, 4.57], [4.95, 10.89, 10.43], [8.02, 8.96, 7.07], [8.43, 6.78, 9.77], [6.1, 8.98, 9.22], [3.66, 8.72, 10.21], [1.92, 5.81, 4.14], [10.68, 0.71, 2.12], [10.44, 2.85, 6.48], [2.15, 0.57, 10.25], [2.2, 0.94, 7.77], [7.12, 10.82, 0.76], [1.61, 0.7, 4.44], [1.62, 3.52, 3.04], [9.64, 1.0, 10.12], [5.58, 10.89, 4.28], [10.65, 10.06, 8.72], [1.58, 4.23, 0.01], [4.05, 2.28, 5.54], [0.54, 9.35, 2.63], [3.38, 2.66, 9.21], [2.83, 5.07, 6.4], [3.28, 9.86, 3.66], [10.02, 7.45, 1.18], [7.55, 1.46, 5.88], [1.94, 9.38, 7.9], [0.81, 5.01, 8.61], [8.27, 6.86, 5.61], [0.24, 5.58, 2.37], [5.87, 6.23, 9.8], [0.05, 10.06, 0.23], [6.2, 3.18, 4.42], [4.06, 6.84, 8.06], [3.23, 10.42, 6.05], [4.37, 2.47, 2.98], [10.2, 4.01, 10.35], [4.21, 10.32, 8.23], [9.03, 6.34, 3.32], [10.31, 2.17, 4.01], [7.47, 4.61, 8.86], [10.16, 10.35, 5.48], [0.87, 2.5, 9.28], [7.17, 8.29, 1.01], [4.89, 10.32, 1.88], [6.77, 3.82, 6.68], [10.07, 2.98, 1.67], [6.25, 6.18, 3.96], [0.6, 7.74, 9.38], [10.34, 7.86, 4.68], [6.96, 6.64, 7.62], [3.59, 5.31, 10.06], [8.99, 5.11, 1.25], [8.01, 8.68, 3.86]], "P": [[2.29, 1.7, 9.32], [5.44, 7.27, 4.47], [7.28, 2.83, 5.54], [0.68, 4.01, 9.64], [2.28, 10.42, 4.75], [5.63, 0.2, 0.78], [0.54, 8.76, 8.37], [2.88, 10.56, 7.56], [4.99, 3.08, 1.64], [7.99, 9.44, 0.72], [4.56, 5.83, 8.95], [7.36, 7.77, 6.6], [8.81, 7.56, 4.3], [10.85, 9.09, 5.54], [4.75, 9.43, 9.57], [3.0, 4.76, 0.43], [0.97, 4.73, 3.48], [9.19, 3.7, 0.54], [6.39, 3.63, 8.22], [10.65, 10.12, 1.76], [4.62, 3.03, 4.44], [4.85, 9.98, 3.44], [10.05, 3.23, 5.15], [3.18, 5.51, 5.08], [9.82, 6.24, 1.93], [9.99, 10.56, 10.06], [7.3, 6.18, 9.11], [9.65, 1.78, 2.63]]}}, "density": {"method": "The volume that VASP's r²SCAN+rVV10 gave after the learned potential's quench.", "known_error": "It was 4% from the measured density (root mean square) in 45 oxide glasses and dense films.", "g_per_cm3": 2.51}, "thermal_conductivity": {"method": "Calculated by the harmonic theory of Allen and Feldman, in r²SCAN+rVV10 without spin, by our plane-wave PAW DFT code. That relaxed the cell's atoms again at its volume, to 0.003 eV/Å, and found its force constants by perturbation theory, at 500 eV and Γ. They were interpolated to 4×4×4 wavevectors, with the long-ranged forces of the Born charges. A mode's diffusivity sums its couplings to the others by the heat flux, and we gave that sum's delta function a Gaussian's standard deviation of 1.5 meV, which is four spacings of the lower half of the modes. The modes have Bose–Einstein statistics, and the structure is frozen at every temperature. Anharmonicity, the long free paths of sound waves, any electrons' heat and a film's interfaces are left out.", "known_error": "It usually reads low, and it failed its check on films. For about 55 bulk oxide glasses at room temperature, it gave a median 0.8 of the measured value, and 0.65 to 1.1 for eight in ten. About a quarter of those were measured as diffusivities, which we multiplied by our own heat capacities. For 19 oxide and nitride films the median was 0.8 too, but that range was 0.5 to 1.6, and it predicted the changes between one laboratory's films no better than assuming none. In–Zn and In–Ga–Zn oxides read 0.45 to 0.75, and no oxide of Hf or Zr could be checked. Other temperatures are nearly unchecked, and the cold values can be much lower still, as Si₃N₄'s was at 100 K.", "at_300_k_w_per_m_k": 0.605, "along_x_y_and_z_at_300_k_w_per_m_k": [0.663, 0.506, 0.648], "by_temperature_w_per_m_k": {"100 K": 0.307, "150 K": 0.414, "200 K": 0.495, "250 K": 0.557, "300 K": 0.605, "400 K": 0.676, "500 K": 0.722, "600 K": 0.753}}, "dielectric_response": {"method": "Perturbation theory in r²SCAN+rVV10 by our DFT code, on a shifted 2×2×2 mesh, with the ions' part from the harmonic modes at Γ. One soft mode can dominate that part in a cell.", "known_error": "These weren't themselves checked against measurements. In 356 oxide cells both constants were a median 2% above those of a method in VASP, whose static constant erred by about 25% against measured oxides. That one was 1.6 to 1.8 times too high for five of nine films with much La or Zr, and only 0.4 to 0.6 of the four highest measured constants, those of Nb₂O₅, SrTa₂O₆, LaLuO₃ and a bismuth borate.", "electronic_dielectric_constant": 2.36, "static_dielectric_constant": 4.73, "mean_born_charges_e": {"O": -1.42, "P": 3.55}}, "run_times": ["r²SCAN+rVV10 relaxation, perturbation theory with a field and Allen–Feldman sums in our DFT code (98 atoms): 528 s on 16 vCPUs (AMD EPYC)."]}